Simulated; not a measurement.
{"property": "adsorption energy", "adsorbate": "NbCl5", "adsorbate_name": "niobium pentachloride", "adsorbate_formula": "Cl5Nb", "surface": "bare monoclinic ZrO₂(-111)", "series": ["Adsorption of the compounds MCl5 on bare monoclinic ZrO₂(-111), changing the central atom M", "Adsorption of NbCl5 on bare oxides, changing the oxide"], "definition": "The energy of the slab with one adsorbate, less those of the relaxed clean slab and the free adsorbate, so that a negative one means binding. It has no zero-point, thermal or spin–orbit term.", "method": "Plane-wave PAW DFT, with a dipole correction and Gaussian smearing of 0.01 eV, extrapolated to none. r²SCAN+rVV10 relaxed the slabs at a cutoff of 570 eV with the Γ point. rev-vdW-DF2, RPBE-D3, HSE06-D3 and ωB97M-V are self-consistent single points on those structures, at 510 eV (570 for ωB97M-V). D3 is the dftd3 library's, with zero damping for RPBE and Becke–Johnson damping for HSE06. The free adsorbate is in a box, at Γ. The DFT code's cutoffs are the middle of a smooth edge, and its single points have its search for lower electronic states. The slab's runs have no spin, and that with the adsorbate was tested for a magnetic state.", "slab": "The slab was cut from the bulk crystal, with 3 trilayers, of which the lowest is held. Its back is bare and relaxed. Its cell has 72 O and 36 Zr, and one adsorbate on one side, which is 0.75 per nm².", "search": "The learned potential PET-MAD with D3 and another learned potential proposed poses from 208 starts and 48 further moves. DFT took a few steps in 10 trials, and went on to relax 4. The search was for the whole molecule, and didn't look for its reactions, whose products may lie much lower. Starts were put in contact, so a barrier may lie between the gas and a structure here.", "known_errors": "Against 25 measured energies of small molecules on bare MgO, TiO₂ and ZnO, r²SCAN+rVV10 passed our check. It missed them by 0.12 eV on average (20% of their mean), always binding too strongly, and changes between like cases by 0.08 eV (23%). The other methods' errors in the energies were 9% in rev-vdW-DF2, 17% in RPBE-D3, 24% in HSE06-D3 and 19% in ωB97M-V. None of those adsorbates had Cl or Nb, so this case counts as unchecked. In 76 adsorptions of molecules on silicon and, less often, its oxide and nitride, mostly weak ones, the mean differences from our values corrected to CCSD(T) were 8% (0.05 eV) for r²SCAN+rVV10, 10% for rev-vdW-DF2, 12% for ωB97M-V, 15% for RPBE-D3 and 17% for HSE06-D3. In 70 random cases, two searches that were at least as thorough as this one differed by over 0.05 eV in five (by up to 1.2 eV, or about 50%), and in a sixth only one of them found a minimum with the molecule whole. So a lower structure is missed in a few per cent or more. In 25 cases, 1.3 to 2 times the area moved the energy by 0.02 eV on average (1%), and 0.19 at most. In 27 cases on nine crystalline faces, a slab half as thick again moved it by 0.01 eV on average (1%) and 0.08 at most, but on rutile TiO₂(110) the thickness moved it by up to 0.3 eV (12%).", "adsorption_energy_eV": {"r²SCAN+rVV10": -3.36, "rev-vdW-DF2": -2.87, "RPBE-D3": -2.76, "HSE06-D3": -3.71, "ωB97M-V": -3.63}, "agreement": "The 5 functionals agree on the sign. They span 0.95 eV, or 28% of r²SCAN+rVV10's value.", "log10_of_the_desorption_rate_per_s": {"about": "Only an estimate, which takes the binding energy for the barrier. Its prefactor of 1e16 per second is assumed, and could be off by two or three powers of ten. Each 0.1 eV of error in the energy is about another, and r²SCAN+rVV10 mostly binds too strongly, so the true rate is probably higher, and may lie outside the range. A reaction may come first.", "150 °C": {"r²SCAN+rVV10": -24, "range_over_the_functionals": [-28, -17]}, "300 °C": {"r²SCAN+rVV10": -14, "range_over_the_functionals": [-17, -8]}}, "in_r²SCAN+rVV10": {"geometry": {"about": "A bond here is a distance within 0.4 Å of the sum of two covalent radii, or 0.3 Å with H.", "binding": "Its Nb is bonded to 1 O of the surface; 3 of its Cl are each bonded to 1 Zr of the surface.", "bonds_to_the_surface": {"adsorbate Nb (which had bonds to 5 Cl) to surface O (which had bonds to 2 Zr)": {"ang": [1.86], "bond_index_ICOBI": [1.13]}, "adsorbate Cl (which had bonds to 1 Nb) to surface Zr (which had bonds to 6 O)": {"ang": [2.72, 2.74, 3.08], "bond_index_ICOBI": [0.34, 0.36, 0.18]}}, "height_of_its_lowest_Cl_over_the_outermost_O_ang": 1.27, "its_most_changed_bonds_free_and_adsorbed_ang": {"Nb–Cl": [[2.272, 2.492], [2.273, 2.48], [2.324, 2.476], [2.272, 2.326]]}, "largest_move_in_the_slab_but_for_H_ang": {"O": 0.3}, "shortest_distance_to_its_periodic_images_ang": 7.67}, "parts_of_the_energy_eV": {"straining_the_slab": 1.75, "straining_the_adsorbate": 1.72, "joining_the_two_in_those_shapes": -6.83}, "rVV10's_term_within_the_whole_eV": -0.67, "bader_charges_e": {"net_on_the_adsorbate's_atoms": -0.33, "at_its_closest_bonds_before_and_after": {"adsorbate Nb (which had bonds to 5 Cl)": [2.41, 2.55], "surface O (which had bonds to 2 Zr)": [-1.21, -1.18], "adsorbate Cl (which had bonds to 1 Nb)": [-0.51, -0.61], "surface Zr (which had bonds to 6 O)": [2.65, 2.67]}}, "dipole_of_the_free_adsorbate_debye": 0.01, "shift_of_the_vacuum_level_on_adsorption_eV": 0.77, "vibrations": {"about": "Harmonic and unscaled. The slab is fixed but for atoms bonded to the adsorbate (unless 6.5 or more times as heavy as their partner), so some modes are partly the slab's. The zero-point change is with all of it fixed. The adsorbed list has only modes with over 12% of their kinetic energy on the adsorbate, so it may lack the Nb–O stretching against the surface, in which mostly the slab's lighter atom moves. Modes against the surface are rough, and those under 100 cm⁻¹ aren't listed.", "free_per_cm": [433, 431, 396, 392, 320, 182, 182, 176, 147, 147], "adsorbed_per_cm": [396, 370, 309, 295, 289, 278, 257, 252, 240, 236, 230, 216, 211, 201, 195, 188, 185, 168, 142, 128, 111, 108], "change_of_zero_point_energy_on_adsorption_eV": 0.02}, "other_relaxed_structures": [{"binding": "Its Nb is bonded to 1 O of the surface; 2 of its Cl are each bonded to 1 Zr of the surface.", "closest_bonds": ["adsorbate Nb (which had bonds to 5 Cl) to surface O (which had bonds to 2 Zr), 1.86 Å", "adsorbate Cl (which had bonds to 1 Nb) to surface Zr (which had bonds to 6 O), 2.65 Å"], "energy_from_the_same_zero_eV": -3.27}, {"binding": "It is split into Cl4Nb (bonded to the surface's O and Zr) and Cl (bonded to the surface's Zr). Within the adsorbate 1 Nb–Cl bond opened. Within the slab 1 Zr–O bond opened.", "energy_from_the_same_zero_eV": -3.23}], "structure": {"about": "In Å, from the slab's nearest atom, with z along the outward normal.", "cell_ang": [[11.97, 0.0, 0.0], [-4.981, 11.115, 0.0], [0.0, 0.0, 30.0]], "adsorbate": ["Nb 0.01 -0.63 1.75", "Cl 1.45 -2.58 1.20", "Cl -0.48 -0.80 4.01", "Cl -1.79 1.09 1.76", "Cl -1.68 -2.41 1.45", "Cl 1.92 0.57 2.26"], "nearest_atoms_of_the_slab": ["O 0.00 0.00 0.00", "Zr -2.21 -2.78 -1.20", "Zr -1.70 1.21 -0.98", "O -2.79 -0.67 -0.74", "O 2.94 -0.62 -0.64", "Zr 0.97 -4.02 -1.47", "O 2.93 -4.49 -0.71", "O -0.20 -2.20 -1.52", "O -2.74 3.08 -0.58", "O -3.40 -4.38 -0.57", "O -0.94 -4.55 -1.01", "Zr 4.09 -2.56 -0.95", "Zr 1.16 -0.65 -1.72", "O -0.26 2.76 -0.94", "O 2.22 -2.46 -2.25"]}}, "orbital_levels_from_the_vacuum_eV": {"about": "A thin slab's edges differ from a thick crystal's, and may be those of either face. An empty level within 1.2 eV of the vacuum is left out.", "r²SCAN+rVV10": {"clean_slab_over_the_whole_zone": {"highest_filled": -6.85, "lowest_empty": -2.74}, "free_adsorbate": {"highest_filled": -8.13, "lowest_empty": -4.95}, "with_the_adsorbate_on_the_mesh": {"highest_filled": -7.65, "lowest_empty": -5.29, "shares_of_those_on_the_adsorbate": [0.0, 0.97]}}, "HSE06": {"clean_slab_over_the_whole_zone": {"highest_filled": -7.54, "lowest_empty": -2.34}, "free_adsorbate": {"highest_filled": -8.76, "lowest_empty": -4.71}, "with_the_adsorbate_on_the_mesh": {"highest_filled": -8.35, "lowest_empty": -5.01, "shares_of_those_on_the_adsorbate": [0.0, 0.97]}}}, "runs_below": "They are those on the slab with its adsorbate, and any that ran out of memory. The references' had like inputs, and are left out with their warnings. The first steps were stopped after six on purpose, which the DFT code can call a failure.", "run_times": ["relaxations with a learned potential, and not DFT (114 atoms): 28 s on one shared H100.", "search for poses with the learned potential PET-MAD-S 1.6.0 and D3 (114 atoms): 928 s on 16 vCPUs (Intel Xeon).", "r²SCAN+rVV10 first steps from several poses in the DFT code, 3 runs (114 atoms): 156 to 617 s each on 8 vCPUs (AMD EPYC, Intel Xeon).", "r²SCAN+rVV10 relaxation, 2 runs (114 atoms): 99 to 112 s each on 8 vCPUs (AMD EPYC).", "r²SCAN+rVV10 forces at displaced structures, for vibrations, in the DFT code (114 atoms): 3,195 s on 8 vCPUs (Intel Xeon).", "r²SCAN+rVV10 single point, 3 runs (114 atoms): 223 to 505 s each on 8 vCPUs (AMD EPYC, Intel Xeon).", "rev-vdW-DF2 and RPBE single points (114 atoms): 87 s on 8 vCPUs (Intel Xeon).", "HSE06 single point (114 atoms): 1,087 s on 8 vCPUs (Intel Xeon).", "ωB97M-V single point (114 atoms): 1,674 s on 8 vCPUs (AMD EPYC)."]}